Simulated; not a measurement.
{"formula": "ZrCo6Zn5", "space_group": "Cmmm", "property": "relaxed structure and formation energy", "method": {"name": "r²SCAN", "program": "dft", "known_error": "On magnetic metals in our tests, it missed measured formation enthalpies by 0.08 eV per atom and volumes by 2% on average. Its competing phases and elements may have used any of our builds. Put on one zero, their energies agreed within 0.13 meV per atom in nine of ten, but about one magnetic run in fifty ended in another state."}, "notes": ["A learned potential took the relaxation's first steps, and DFT finished it. No distortion of lower symmetry was looked for, except any that an order of spins or orbitals brings, so the crystal may be unstable against one.", "The hull is built from a list of measured and predicted phases of these elements, in the same method. Most of those were relaxed by a learned potential and then loosely by DFT, which in a few left the potential's cell as it was.", "In our tests the cohesive energies of 22 transition metals missed by 0.4 eV per atom on average, and a compound carries its elements' errors in proportion.", "The states at the Fermi level are averaged over about 0.1 eV.", "A label such as Co1 counts that element's sites, in the structure's order.", "The formation energy is relative to ω-Zr (lower in r²SCAN than its usual form), ferromagnetic fcc Co (lower in r²SCAN than its usual form) and hcp Zn.", "Our list of phases has no other structure of this formula, so none was compared.", "r²SCAN puts the magnetic metals Cr, Fe and Co too low in energy beside many of their compounds, so one that has been made can seem unstable, most of all where that element is among its competing phases. In our tests, the formation energies of CoSb, Co₂P, Zr₂Co, HfCo₂, FeGe, FeSi and Cr₃Si lay about 0.1 to 0.2 eV per atom above measured ones, but those of Pt's alloys with Cr or Fe (CrPt₃, FePt, FePt₃ and Fe₃Pt) lay about as far below.", "r²SCAN can give a metal moments that are too large, or that the real one lacks, and can choose the wrong order."], "values": {"formation_energy_eV_per_atom": 0.011, "energy_above_hull_meV_per_atom": 147, "cohesive_energy_eV_per_atom": 3.44, "band_gap_eV": 0.0, "states_at_fermi_level_per_eV_per_atom": 0.56, "unenhanced_sommerfeld_coefficient_mJ_per_K2_per_mol_of_atoms": 1.31, "density_g_per_cm3": 8.43, "volume_Å3_per_atom": 12.67, "magnetic_order": "antiferromagnetic", "kind_of_order_is_decided_in_this_method": true, "net_moment_μB_per_formula_unit": 0.0, "dimensions_of_bonding": 3, "is_polar": false, "nearest_neighbours_Å": {"Co–Zn": 2.44, "Zr–Co": 2.58}, "neighbours": {"Zr": "8 Co (4 at 2.58 and 4 at 2.65 Å) and 6 Zn (2 at 2.92 and 4 at 2.93 Å)", "Co1": "6 Zn (2 at 2.44, 2 at 2.51 and 2 at 2.56 Å), 2 Zr at 2.58 Å and 1 Co at 2.79 Å", "Co2": "7 Zn at 2.51 to 2.59 Å, 1 Zr at 2.65 Å and 6 Co (3 at 2.82, 2 at 3.01 and 1 at 3.02 Å)", "Zn1": "8 Co (4 at 2.51 and 4 at 2.59 Å), 4 Zn at 2.89 Å and 2 Zr at 2.92 Å", "Zn2": "8 Co (2 at 2.52, 2 at 2.56 and 4 at 2.58 Å), 4 Zn (2 at 2.92 and 2 at 2.99 Å) and 2 Zr at 2.93 Å", "Zn3": "8 Co (2 at 2.44, 2 at 2.51 and 4 at 2.52 Å) and 4 Zn (2 at 2.89 and 2 at 2.92 Å)"}, "lowest_mixture_of_other_formulas": [{"formula": "ZrCo2Zn20", "space_group": "Fd-3m", "share_of_atoms": 0.479, "formation_energy_eV_per_atom": -0.161, "structure_is_from": "the Materials Project"}, {"formula": "Zr6Co23", "space_group": "Fm-3m", "share_of_atoms": 0.302, "formation_energy_eV_per_atom": -0.195, "structure_is_from": "the Materials Project"}, {"formula": "Co", "share_of_atoms": 0.219}], "energy_above_that_mixture_meV_per_atom": 147}, "structure": {"cell": {"a": 4.169, "b": 12.508, "c": 5.832}, "sites": [["Zr", "2a", 0, 0, 0], ["Co", "4l", 0, 0.5, 0.2611], ["Co", "8n", 0, 0.1741, 0.2586], ["Zn", "2d", 0, 0, 0.5], ["Zn", "4i", 0, 0.3357, 0], ["Zn", "4j", 0, 0.3398, 0.5]], "relaxed_in": "r²SCAN", "before_relaxation": {"source": "a guess, made by putting other elements into a known structure and scaling its cell", "space_group": "Cmmm", "cell": {"a": 4.133, "b": 12.344, "c": 5.861}, "sites": [["Zr", "2a", 0, 0, 0], ["Co", "4l", 0, 0.5, 0.2606], ["Co", "8n", 0, 0.1698, 0.2544], ["Zn", "2d", 0, 0, 0.5], ["Zn", "4i", 0, 0.3335, 0], ["Zn", "4j", 0, 0.334, 0.5]]}}, "run_times": {"relaxation_and_ground_state": ["The learned potential PET-OMat, first guess at the structure, which DFT may not use (12 atoms): 9 s on 4 vCPUs (Intel Xeon).", "r²SCAN single point, 2 runs (12 atoms): 16 s (320 k-points, light settings) and 23 s (72 k-points, spin-polarised) on 4 vCPUs (AMD EPYC).", "r²SCAN single point, 39 runs (spin-polarised): from 11 s (12 atoms, 320 k-points, light settings) to 87 s (24 atoms, 192 k-points, light settings) on 16 vCPUs (AMD EPYC), summing to 21 min.", "r²SCAN relaxation, 10 runs (spin-polarised): from 25 s (24 atoms, 135 k-points, 6 steps) to 73 s (24 atoms, 150 k-points, 6 steps) on 16 vCPUs (AMD EPYC), summing to 7.5 min.", "r²SCAN single point, 2 runs (spin-polarised, light settings): 4.8 min (12 atoms, 320 k-points) and 7.7 min (24 atoms, 160 k-points) on 16 vCPUs (AMD EPYC).", "r²SCAN single point with band energies (24 atoms, 288 k-points, bands at 150 k-points, spin-polarised): 1.7 min on 16 vCPUs (AMD EPYC).", "Together these used 11 vCPU-hours."]}}